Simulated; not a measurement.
{"formula": "Pb2MnF11", "space_group": "Ibam", "property": "relaxed structure and formation energy", "method": {"name": "r²SCAN", "program": "dft", "known_error": "On oxides and halides in our tests, it missed measured formation enthalpies by 0.07 eV per atom and volumes by 1% on average. Its competing phases and elements may have used any of our builds. Put on one zero, their energies agreed within 0.13 meV per atom in nine of ten, but about one magnetic run in fifty ended in another state."}, "notes": ["A learned potential took the relaxation's first steps, and DFT finished it. No distortion of lower symmetry was looked for, except any that an order of spins or orbitals brings, so the crystal may be unstable against one.", "The values with spin–orbit coupling rest on a further run, with no atom moved and the spins started along c. All the others leave it out. In our tests on four compounds of Pb, formation energies lay 0.12 eV per atom below measured enthalpies on average without the coupling, and 0.03 below with it.", "The hull is built from a list of measured and predicted phases of these elements, in the same method. Most of those were relaxed by a learned potential and then loosely by DFT, which in a few left the potential's cell as it was.", "In our tests the cohesive energies of 22 transition metals missed by 0.4 eV per atom on average, and a compound carries its elements' errors in proportion.", "Without spin–orbit coupling, which lowers free atoms of Tl, Pb, Bi and Po, the cohesive energy is too high.", "A label such as F1 counts that element's sites, in the structure's order.", "The formation energy is relative to fcc Pb, antiferromagnetic δ-Mn (lower in r²SCAN than its usual form) and F₂ molecules.", "Our list of phases has no other structure of this formula, so none was compared.", "r²SCAN can choose the wrong magnetic order, or give one to a crystal that really has none."], "caution": "Some of these results are doubtful; see the notes after them.", "structure": {"cell": {"a": 7.971, "b": 10.098, "c": 10.088}, "sites": [["Pb", "8j", 0.1053, 0.3065, 0], ["Mn", "4a", 0, 0, 0.25], ["F", "4d", 0.5, 0, 0], ["F", "8j", 0.159, 0.7042, 0], ["F", "16k", 0.0484, 0.1258, 0.1259], ["F", "16k", 0.1973, 0.3753, 0.1729]], "relaxed_in": "r²SCAN", "before_relaxation": {"source": "a calculated one from the Alexandria database", "space_group": "Ibam", "cell": {"a": 8.141, "b": 10.323, "c": 10.345}, "sites": [["Pb", "8j", 0.1009, 0.3058, 0], ["Mn", "4a", 0, 0, 0.25], ["F", "4d", 0.5, 0, 0], ["F", "8j", 0.1616, 0.7051, 0], ["F", "16k", 0.0475, 0.1246, 0.1257], ["F", "16k", 0.1883, 0.3717, 0.1729]]}}, "values": {"formation_energy_eV_per_atom": -2.167, "energy_above_hull_meV_per_atom": 165, "cohesive_energy_eV_per_atom": 3.49, "band_gap_eV": 1.94, "gap_is_direct": false, "least_direct_gap_eV": 2.0, "density_g_per_cm3": 5.55, "volume_Å3_per_atom": 14.5, "magnetic_order": "antiferromagnetic", "kind_of_order_is_decided_in_this_method": true, "net_moment_μB_per_formula_unit": 0.0, "formation_energy_with_spin_orbit_eV_per_atom": -2.124, "band_gap_with_spin_orbit_eV": 1.93, "dimensions_of_bonding": 3, "is_polar": false, "nearest_neighbours_Å": {"Mn–F": 1.82, "Pb–F": 2.02}, "neighbours": {"Pb": "7 F at 2.02 to 2.27 Å", "Mn": "8 F (4 at 1.82 and 4 at 2.83 Å)", "F1": "2 Pb at 2.13 Å (180° apart)", "F2": "2 Pb at 2.11 and 2.14 Å (154° apart)", "F3": "1 Mn at 1.82 Å and 1 Pb at 2.27 Å (Mn–F–Pb 170°)", "F4": "1 Pb at 2.02 Å and 1 Mn at 2.83 Å (Pb–F–Mn 135°)"}, "lowest_mixture_of_other_formulas": [{"formula": "PbF4", "space_group": "I4_1/amd", "share_of_atoms": 0.536, "formation_energy_eV_per_atom": -2.059, "structure_is_from": "OQMD"}, {"formula": "PbMnF6", "space_group": "R-3m", "share_of_atoms": 0.286, "formation_energy_eV_per_atom": -2.691, "structure_is_from": "our own calculations"}, {"formula": "MnF4", "space_group": "I4_1/a", "share_of_atoms": 0.179, "formation_energy_eV_per_atom": -2.573, "structure_is_from": "the Materials Project"}], "energy_above_that_mixture_meV_per_atom": 165}, "notes_on_the_results": {"notes": ["Through its 7 F, Pb shares corners with 3 Pb and 4 Mn. Through its 8 F, Mn shares corners with 8 Pb.", "The PbF₄ in the mixture lies 20 meV per atom below a measured form, which is in space group I4/mmm (COD 1528583).", "The band gap is indirect, from the zone-boundary point k = (0, 1, 0) to a point near k = (0.09, 0, 0). The least direct gap lies at a point near k = (0.09, 0, 0). Here k is in the reciprocal axes of the conventional cell.", "Without a U, the gap in r²SCAN of a compound with moments on an open d shell can be several times too narrow."]}, "run_times": {"relaxation_and_ground_state": ["The learned potential PET-OMat, first guess at the structure, which DFT may not use (28 atoms): 7 s on 4 vCPUs (Intel Xeon).", "r²SCAN single point, 4 runs (28 atoms, spin-polarised): from 8 s to 12 s (both of those: 3×3×3 k-mesh, light settings) on 4 vCPUs (AMD EPYC), summing to 41 s.", "r²SCAN single point, 7 runs (spin-polarised): from 8 s (56 atoms, 16 k-points, light settings) to 31 s (28 atoms, 96 k-points) on 16 vCPUs, summing to 1.8 min.", "r²SCAN relaxation (28 atoms, 3×3×3 k-mesh, spin-polarised, 7 steps): 19 s on 16 vCPUs (Intel Xeon).", "r²SCAN single point with band energies, 4 runs (28 atoms, spin-polarised): from 16 s (3×3×3 k-mesh, bands at 11 k-points) to 39 s (96 k-points, bands at 15 k-points) on 16 vCPUs, summing to 97 s.", "r²SCAN+SOC single point with band energies (28 atoms, 3×3×3 k-mesh, bands at 11 k-points): 24 s on 16 vCPUs (AMD EPYC).", "Together these used 70 vCPU-minutes."]}}